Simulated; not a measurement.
{"formula": "BaCu9Si4", "space_group": "I4/mcm", "property": "electric field gradients and quadrupole couplings", "method": {"name": "r²SCAN", "program": "dft", "known_error": "In our tests on 74 crystals, 83 quadrupole couplings of various elements lay typically 10% from the measured ones, and within 25% four times in five, though small ones can be far off."}, "notes": ["The gradients are for atoms at rest. Vzz is the tensor's principal value of largest size. A coupling is the size of eQVzz/h, for the isotope's tabulated quadrupole moment Q (Stone, IAEA, INDC(NDS)-0833, 2021). A site's number counts its element's sites in the structure's order."], "caution": "Some of these results are doubtful; see the notes after them.", "structure": {"cell": {"a": 8.157, "c": 11.643}, "sites": [["Ba", "4a", 0, 0, 0.25], ["Cu", "4d", 0, 0.5, 0], ["Cu", "16k", 0.0641, 0.2056, 0], ["Cu", "16l", 0.1215, 0.6215, 0.3184], ["Si", "16l", 0.1754, 0.6754, 0.1146]], "relaxed_in": "r²SCAN", "starting_structure": "a measured one from the Crystallography Open Database"}, "values": {"sites": {"Ba": {"Vzz_1e21_V_per_m2": -1.88, "asymmetry": 0.0, "isotope": "137Ba", "quadrupole_coupling_size_MHz": 10.7, "highest_NQR_line_MHz": 5.35}, "Cu1": {"Vzz_1e21_V_per_m2": -3.54, "asymmetry": 0.19, "Vzz_axis": "at right angles to c", "isotope": "63Cu", "quadrupole_coupling_size_MHz": 18.8, "highest_NQR_line_MHz": 9.46}, "Cu2": {"Vzz_1e21_V_per_m2": -2.95, "asymmetry": 0.1, "Vzz_axis": "at right angles to c", "isotope": "63Cu", "quadrupole_coupling_size_MHz": 15.7, "highest_NQR_line_MHz": 7.86}, "Cu3": {"Vzz_1e21_V_per_m2": 2.09, "asymmetry": 0.75, "Vzz_axis": "at 47° to its shortest bond (to Si)", "isotope": "63Cu", "quadrupole_coupling_size_MHz": 11.1, "highest_NQR_line_MHz": 6.07}, "Si": {"Vzz_1e21_V_per_m2": 1.7, "asymmetry": 0.65}}}, "ground_state": {"method": "r²SCAN", "program": "dft", "energy_above_hull_meV_per_atom": 0, "magnetic_order": "none"}, "notes_on_the_results": {"notes": ["By Löwdin's projections, Cu1's d orbitals hold 9.74 electrons, and dxy + dx²−y² − (dxz + dyz)/2 − dz² is −0.07, with z along the axis of Vzz; Cu2's d orbitals hold 9.72 electrons, and dxy + dx²−y² − (dxz + dyz)/2 − dz² is −0.07, with z along the axis of Vzz; Cu3's d orbitals hold 9.73 electrons, and dxy + dx²−y² − (dxz + dyz)/2 − dz² is +0.01, with z along the axis of Vzz. These counts move charge from anions to cations, so they compare only between sites with like neighbours, and to about 0.03 electron. A positive imbalance makes Vzz more positive, but uneven p orbitals, which aren't counted, often outweigh it.", "At Ba and Si, a coarser mesh of k-points may change the gradient by up to a quarter, or by 0.04 × 10²¹ V/m² where it is small."]}, "run_times": {"this_property": ["r²SCAN single point with electric field gradients (28 atoms, 7×7×7 k-mesh): 26 s on 16 vCPUs (AMD EPYC).", "r²SCAN single point with electric field gradients (28 atoms, 5×5×5 k-mesh): 39 s on 4 vCPUs (AMD EPYC).", "r²SCAN single point (28 atoms, 6×6×6 k-mesh): 28 s on 16 vCPUs (AMD EPYC).", "Together these used 17 vCPU-minutes."]}}